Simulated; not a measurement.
{"formula": "Ti3Rh2Ga3", "space_group": "P-62m", "property": "electric field gradients and quadrupole couplings", "method": {"name": "r²SCAN", "program": "dft", "known_error": "In our tests on 74 crystals, 83 quadrupole couplings of various elements lay typically 10% from the measured ones, and within 25% four times in five, though small ones can be far off."}, "notes": ["The gradients are for atoms at rest. Vzz is the tensor's principal value of largest size. A coupling is the size of eQVzz/h, for the isotope's tabulated quadrupole moment Q (Stone, IAEA, INDC(NDS)-0833, 2021)."], "caution": "Some of these results are doubtful; see the notes after them.", "values": {"sites": {"Ti": {"Vzz_1e21_V_per_m2": 3.72, "asymmetry": 0.5, "isotope": "49Ti", "quadrupole_coupling_size_MHz": 22.2, "highest_NQR_line_MHz": 4.64}, "Rh": {"Vzz_1e21_V_per_m2": 7.76, "asymmetry": 0.0}, "Ga": {"Vzz_1e21_V_per_m2": -6.74, "asymmetry": 0.29, "Vzz_axis": "at right angles to c", "isotope": "69Ga", "quadrupole_coupling_size_MHz": 27.9, "highest_NQR_line_MHz": 14.1}}}, "structure": {"cell": {"a": 6.923, "c": 2.993}, "sites": [["Ti", "3f", 0.4063, 0, 0], ["Rh", "2d", "1/3", "2/3", 0.5], ["Ga", "3g", 0.7673, 0, 0.5]], "relaxed_in": "r²SCAN", "starting_structure": "a calculated one from the Alexandria database"}, "ground_state": {"method": "r²SCAN", "program": "dft", "energy_above_hull_meV_per_atom": 73, "magnetic_order": "none"}, "notes_on_the_results": {"notes": ["By Löwdin's projections, Ga's p orbital along the axis of Vzz holds 0.94 electrons, and the two across it 0.75 each on average. These counts move charge from anions to cations, so they compare only between sites with like neighbours, and to about 0.03 electron. In our tests an imbalance of under 0.2 electron followed the gradient poorly.", "At Ti and Rh, a coarser mesh of k-points may change the gradient by up to a quarter, or by 0.04 × 10²¹ V/m² where it is small."]}, "run_times": {"this_property": ["r²SCAN single point with electric field gradients (8 atoms, 3,888 k-points): 24 s on 16 vCPUs (Intel Xeon).", "r²SCAN single point with electric field gradients (8 atoms, 1,701 k-points): 34 s on 4 vCPUs (AMD EPYC).", "r²SCAN single point (8 atoms, 833 k-points): 26 s on 4 vCPUs (AMD EPYC).", "Together these used 10 vCPU-minutes."]}}